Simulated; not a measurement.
{"formula": "Fe2Pd3Pt", "space_group": "Cmcm", "property": "plasma frequency and Fermi velocity", "method": {"name": "r²SCAN", "program": "The DFT code and BoltzTraP2 26.3.1", "known_error": "In our tests on 28 metals, its plasma frequencies missed the measured ones by 13% in the median and were mostly too high, most of all in the magnets Fe and FeSn, at 1.7 and 2.6 times the measured."}, "notes": ["BoltzTraP2 interpolated the bands from 564 irreducible k-points. The sums over the Fermi surface are at 300 K, without spin–orbit coupling. The plasma frequency is Drude's, unscreened. All electrons are taken to have one mean free path λ, which isn't calculated. Correlations that make electrons heavier are left out.", "These are the figures of the magnetic order that is given, and can change much with that order.", "The remaining notes are on the crystal's structure and ground state.", "r²SCAN puts the magnetic metals Cr, Fe and Co too low in energy beside many of their compounds, so one that has been made can seem unstable, most of all where that element is among its competing phases.", "r²SCAN can give a metal moments that are too large, or that the real one lacks, and can choose the wrong order."], "values": {"plasma_frequency_eV": 5.32, "rms_fermi_velocity_1e5_m_per_s": 5.65, "resistivity_times_mean_free_path_1e-16_ohm_m2": 12.0, "lowest_plasma_frequency_eV": 4.59, "highest_plasma_frequency_eV": 6.37, "resistivity_times_mean_free_path_along_best_axis_1e-16_ohm_m2": 7.64, "resistivity_times_mean_free_path_along_worst_axis_1e-16_ohm_m2": 16.8, "spin_polarisation_of_current_percent": 57}, "structure": {"cell": {"a": 2.794, "b": 13.726, "c": 8.926}, "sites": [["Fe", "4a", 0, 0, 0], ["Fe", "4c", 0, 0.2062, 0.25], ["Pd", "4c", 0, 0.8657, 0.25], ["Pd", "8f", 0, 0.3362, 0.5088], ["Pt", "4c", 0, 0.5411, 0.25]], "relaxed_in": "r²SCAN", "starting_structure": "a calculated one from the Alexandria database"}, "ground_state": {"method": "r²SCAN", "program": "dft", "energy_above_hull_meV_per_atom": 16, "magnetic_order": "ferromagnetic"}, "notes_on_the_results": {"notes": ["The plasma frequency is 6.37 eV along a, 4.83 along b and 4.59 along c, with a root mean square of 5.32.", "The resistivity times λ is 7.64 × 10⁻¹⁶ Ω m² along a, 16.8 along c and 16.8 along b, with a harmonic mean of 12.0.", "The mean plasma frequency is 4.71 eV for the majority spin and 2.47 eV for the minority spin, which add in squares. In these sums the two spins have 0.13 and 0.36 states per eV and atom, with root-mean-square velocities of 9.74 and 3.06 × 10⁵ m/s. With one relaxation time, the current's spin polarisation is 57%, in favour of the majority spin.", "The remaining notes are on the crystal's structure and ground state.", "The search of magnetic orders also led to another form, with space group Cmc2_1 and 14.27 Å³ per atom, which is 20 meV per atom lower, and which the energy above the hull doesn't count."]}, "run_times": {"this_property": ["r²SCAN single point with band energies, 8 runs (12 atoms, 540 k-points, spin-polarised): from 27 s (bands at 102 k-points) to 48 s (bands at 228 k-points) on 16 vCPUs (AMD EPYC), summing to 5.3 min.", "BoltzTraP2, band interpolation and Boltzmann transport, 3 runs (12 atoms, 28 bands): from 26 s (228 irreducible k-points) to 30 s (102 irreducible k-points) on 4 vCPUs (AMD EPYC), summing to 82 s.", "Together these used 91 vCPU-minutes."]}}